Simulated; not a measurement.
{"formula": "Cs4Mg3F10", "space_group": "Cmce", "property": "elastic stiffness", "method": {"name": "r²SCAN, from the stresses under strains of about 1% with the atoms relaxed, at 0 K", "program": "dft", "known_error": "In our tests of r²SCAN on semiconductors and insulators without moments, the bulk modulus was typically 6% from the measured one (167 crystals), and the shear modulus 4%, mostly too high (57)."}, "notes": ["The constants are the independent ones, in Voigt's notation, with x along a and y in the plane of a and b.", "The first three moduli are a polycrystal's, as Hill's means of Reuss's and Voigt's bounds, and they give the sound speeds and the Debye temperature. The hydrostatic bulk modulus is a single crystal's, in the limit of zero pressure. The minimum conductivity is Cahill's estimate of what vibrations alone would carry in the same solid fully disordered, at high temperature, and isn't the crystal's.", "An elastically stable crystal can still have unstable vibrations.", "The remaining notes are on the crystal's structure and ground state.", "The gap of a halide in r²SCAN is typically 25 to 35% too narrow, by our tests."], "values": {"bulk_modulus_GPa": 39.5, "shear_modulus_GPa": 18.5, "young_modulus_GPa": 48.1, "poisson_ratio": 0.3, "elastically_stable": true, "elastic_constants_GPa": {"C11": 69.8, "C12": 26.2, "C13": 25.0, "C22": 63.4, "C23": 27.0, "C33": 66.4, "C44": 16.6, "C55": 21.3, "C66": 15.2}, "density_g_per_cm3": 4.34, "hydrostatic_bulk_modulus_GPa": 39.5, "bulk_modulus_bounds_GPa": [39.5, 39.5], "shear_modulus_bounds_GPa": [18.4, 18.7], "universal_anisotropy_index": 0.09, "bulk_over_shear_modulus": 2.13, "young_moduli_along_x_y_z_GPa": [55.5, 48.2, 51.7], "linear_compressibilities_along_x_y_z_per_TPa": [7.97, 8.88, 8.45], "longitudinal_sound_speed_km_per_s": 3.85, "transverse_sound_speed_km_per_s": 2.07, "mean_sound_speed_km_per_s": 2.31, "debye_temperature_K": 263, "minimum_lattice_thermal_conductivity_W_per_m_K": 0.65}, "structure": {"cell": {"a": 6.127, "b": 14.559, "c": 13.628}, "sites": [["Cs", "8f", 0, 0.0509, 0.3612], ["Cs", "8f", 0, 0.246, 0.1071], ["Mg", "4a", 0, 0, 0], ["Mg", "8f", 0, 0.1166, 0.8427], ["F", "8e", 0.25, 0.3902, 0.25], ["F", "8f", 0, 0.0257, 0.1428], ["F", "8f", 0, 0.2478, 0.8518], ["F", "16g", 0.2101, 0.0962, 0.96]], "relaxed_in": "r²SCAN", "starting_structure": "a measured one from the Crystallography Open Database"}, "ground_state": {"method": "r²SCAN", "program": "dft", "energy_above_hull_meV_per_atom": 0, "magnetic_order": "none"}, "run_times": {"this_property": ["r²SCAN relaxation in a fixed cell for the elastic constants, 7 runs (34 atoms, 40 k-points): from 9 s (2 steps) to 60 s (4 steps) on 16 vCPUs, summing to 3.5 min."]}}